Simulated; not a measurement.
{"formula": "MgBe2S3", "space_group": "Cc", "property": "point defect", "of": {"defect": "interstitial Be"}, "method": {"name": "DD-RSH-CAM supercell at one k-point, with the atoms held where r²SCAN left them after a search in PBEsol, and corrected for its size", "program": "VASP 6.6.1, with our DFT code for the band gap and the permittivities, and pydefect 0.10.1 for the correction", "known_error": "This sort of defect wasn't checked systematically, but donors' levels deeper than 0.1 eV were 0.4 eV from measured ones on average, and anion vacancies' 0.2 eV."}, "notes": ["Charges from +2 to −2 were calculated, in a supercell of 48 atoms whose images lie 9.5 Å apart. There, at one mean-value k-point, away from Γ, VASP relaxed eleven defect structures with PBEsol, and then, with r²SCAN, the best at each charge that the defect held. A relaxation stops, often at its first step in the second functional, once it is predicted to gain under 4 meV more in the first or 8 meV in the second, and that gain is counted. One that runs out of steps may have up to 50 meV left. The size correction (after Kumagai and Oba) uses a static permittivity of 7.2 to 7.5 by axis.", "Each charge's spin was chosen at a k-point that splits degenerate levels, and in PBEsol unless another came close there, so a higher one may be the true one. Only its likeliest places were calculated, so a lower one may have been missed. Only the nearest neighbours are listed, so longer bonds may be left out.", "The remaining notes are on the crystal's structure and ground state.", "The gap in r²SCAN is typically 20 to 30% too narrow, by our tests."], "caution": "Some of these results are doubtful; see the notes after them.", "structure": {"cell": {"a": 6.264, "b": 10.977, "c": 6.203, "beta": 108.31}, "sites": [["Mg", "4a", 0, 0.0883, 0], ["Be", "4a", 0.0028, 0.4168, 0.994], ["Be", "4a", 0.4956, 0.243, 0.9931], ["S", "4a", 0.3538, 0.3978, 0.0944], ["S", "4a", 0.3583, 0.2302, 0.627], ["S", "4a", 0.4072, 0.0803, 0.1303]], "relaxed_in": "r²SCAN", "starting_structure": "a calculated one from the Alexandria database"}, "values": {"host_band_gap_eV": 4.88, "stable_charges": [2, 0, -1, -2], "transition_levels": [{"charges": "+2/0", "above_valence_band_eV": 3.76, "below_conduction_band_eV": 1.12}, {"charges": "0/-1", "above_valence_band_eV": 4.22, "below_conduction_band_eV": 0.65}, {"charges": "-1/-2", "above_valence_band_eV": 4.5, "below_conduction_band_eV": 0.37}]}, "ground_state": {"method": "r²SCAN", "program": "our DFT code", "energy_above_hull_meV_per_atom": 66, "magnetic_order": "none"}, "notes_on_the_results": {"notes": ["VASP then ran DD-RSH-CAM on six of the defect's structures and on the perfect cell, with the atoms held. Those are the states that were stable in r²SCAN or might become so, and the hybrid hasn't tested any other charge. The valence-band top is the perfect cell's highest level, moved by r²SCAN's step from its k-point to the true top, and the gap of 4.9 eV is DD-RSH-CAM's by our DFT code. DD-RSH-CAM's share of exact exchange falls from 100% at short range to 22% at long range, which is the inverse of the crystal's electronic permittivity, and is half way between at 0.4 Å.", "As the Fermi level rises through the gap, the defect's charge goes from +2 to 0, then −1, then −2. (+2/0) lies 3.76 eV above the valence-band top and 1.12 eV below the conduction-band bottom. It takes more than one electron at once (negative U), and there the charge +1 lies 0.30 eV higher. (0/−1) lies 4.22 eV above the valence-band top and 0.65 eV below the conduction-band bottom. (−1/−2) lies 4.50 eV above the valence-band top and 0.37 eV below the conduction-band bottom.", "Counting from the valence-band top, the study from r²SCAN's energies, in HSE06's gap of 4.1 eV, has (+2/+1) at 3.23 eV; (+1/0) at 3.40 eV; (0/−1) at 3.71 eV; (−1/−2) at 4.09 eV. That puts (+2/+1) 0.89 eV, (+1/0) 0.71 eV, (0/−1) 0.40 eV and (−1/−2) 0.02 eV below HSE06's conduction-band bottom. That study's energy at a charge of +1 isn't plain r²SCAN's, whose self-interaction tends to spread a carrier. The trapped electron's energy is taken from its orbital, as calculated in the same structure without that carrier. Not all of that study's levels are settled.", "At a charge of +2, it has 4 S at 2.11 to 2.15 Å. At a charge of 0, it has 2 S at 1.99 to 2.36 Å and 2 Be at 2.11 to 2.41 Å, and 2 S atoms have moved 0.5 to 0.7 Å off their sites. At a charge of −1, with one unpaired electron and 46% of the atoms' spin on one Be, it has 2 Be at 1.97 to 2.57 Å, 2 S at 1.97 to 2.24 Å and 2 Mg at 2.63 to 2.85 Å, and one S atom has moved 0.8 Å away from it. At a charge of −2, it has 2 Be at 1.98 to 2.06 Å, 2 S at 2.03 to 2.21 Å and 3 Mg at 2.59 to 2.77 Å, and one S atom has moved 1.0 Å away from it.", "With self-interaction taken out, the study in r²SCAN traps an electron 0.89 eV from the conduction-band bottom, at a charge of +1. Methods can differ by half an eV or more on such a carrier, even on one structure.", "At a charge of −1 or −2 the defect has more electrons than its kind usually holds. The extra electrons may be trapped on the host's atoms beside it, and no run shows whether they would be lower if trapped far away."]}, "run_times": {"this_property": ["Our DFT code, r²SCAN DFPT permittivity and Born charges with their ground state (12 atoms, 60 k-points, further k-points of its own for the field's response): 15 s on 4 vCPUs (AMD EPYC 9R45).", "Our DFT code, RPA@r²SCAN dielectric matrix at one q-point with its ground state (12 atoms, 3 k-points, 845 empty bands, 150 eV screening cutoff): 11 s on 16 vCPUs (AMD EPYC).", "Our DFT code, DD-RSH-CAM single point (12 atoms, 3×3×3 k-mesh): 21 s on 16 vCPUs (Intel Xeon).", "Our DFT code, DD-RSH-CAM's screened stand-in single point with band energies (12 atoms, 3×3×3 k-mesh, bands at 2 k-points): 39 s on 16 vCPUs (AMD EPYC).", "Our DFT code, r²SCAN single point (12 atoms, 60 k-points): 6 s on 4 vCPUs (AMD EPYC).", "Our DFT code, HSE06 single point with band energies (12 atoms, 3×3×3 k-mesh, bands at 2 k-points): 29 s on 16 vCPUs (AMD EPYC).", "Our DFT code, r²SCAN single point with band energies (12 atoms, 108 k-points, bands at 4 k-points): 7 s on 16 vCPUs (Intel Xeon).", "Our DFT code, r²SCAN DFPT Γ-point phonons, permittivity and Born charges with their ground state (12 atoms, 60 k-points, further k-points of its own for the field's response): 31 s on 16 vCPUs (Intel Xeon).", "pydefect, finite-size charge corrections, 22 runs: 2 to 3 s each on 4 vCPUs, summing to 48 s.", "Its runs, timed or not, include those on the perfect crystal, and the semilocal search for the defect's structures."]}}